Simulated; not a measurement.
{"formula": "Ba3Ca3As2P4", "space_group": "P-62m", "property": "relaxed structure and formation energy", "method": {"name": "r²SCAN+rVV10", "program": "dft"}, "notes": ["A learned potential took the relaxation's first steps, and DFT finished it. No distortion of lower symmetry was looked for, except any that an order of spins or orbitals brings, so the crystal may be unstable against one.", "The hull is built from a list of measured and predicted phases of these elements, in the same method. Most of those were relaxed by a learned potential and then loosely by DFT, which in a few left the potential's cell as it was.", "The formation energy is relative to bcc Ba, fcc Ca, grey As and black P (measured enthalpies usually start from red P or else from white P, which lies higher).", "Our list of phases has no other structure of this formula, so none was compared."], "caution": "Some of these results are doubtful; see the notes after them.", "values": {"formation_energy_eV_per_atom": -1.257, "energy_above_hull_meV_per_atom": 35, "cohesive_energy_eV_per_atom": 4.06, "band_gap_eV": 0.34, "gap_is_direct": false, "least_direct_gap_eV": 0.64, "density_g_per_cm3": 3.82, "volume_Å3_per_atom": 29.23, "magnetic_order": "none", "dimensions_of_bonding": 3, "is_polar": false, "nearest_neighbours_Å": {"P–P": 2.24, "As–As": 2.6, "Ca–P": 2.97, "Ba–As": 3.24}, "neighbours": {"Ba": "2 As at 3.24 Å and 4 P at 3.25 Å [distorted BaAs₂P₄ trigonal prism]", "Ca": "4 P at 2.97 Å and 2 As at 3.14 Å", "As": "1 As at 2.60 Å, 3 Ca at 3.14 Å and 3 Ba at 3.24 Å", "P": "1 P at 2.24 Å, 3 Ca at 2.97 Å and 3 Ba at 3.25 Å"}, "lowest_mixture_of_other_formulas": [{"formula": "CaP", "space_group": "P-62m", "share_of_atoms": 0.5, "formation_energy_eV_per_atom": -1.288, "structure_is_from": "the Materials Project"}, {"formula": "Ba5As4", "space_group": "Cmce", "share_of_atoms": 0.281, "formation_energy_eV_per_atom": -1.375, "structure_is_by_analogy": true}, {"formula": "Ba3P4", "space_group": "Fdd2", "share_of_atoms": 0.146, "formation_energy_eV_per_atom": -1.186, "structure_is_from": "the Materials Project"}, {"formula": "Ba3As4", "space_group": "Fdd2", "share_of_atoms": 0.073, "formation_energy_eV_per_atom": -1.213, "structure_is_by_analogy": true}], "energy_above_that_mixture_meV_per_atom": 35}, "structure": {"cell": {"a": 8.04, "c": 6.265}, "sites": [["Ba", "3f", 0.3693, 0, 0], ["Ca", "3g", 0.6833, 0, 0.5], ["As", "2e", 0, 0, 0.2076], ["P", "4h", "1/3", "2/3", 0.3211]], "relaxed_in": "r²SCAN+rVV10", "before_relaxation": {"source": "a calculated one from the Open Quantum Materials Database", "space_group": "P-62m", "cell": {"a": 8.114, "c": 6.287}, "sites": [["Ba", "3f", 0.3681, 0, 0], ["Ca", "3g", 0.6807, 0, 0.5], ["As", "2e", 0, 0, 0.2097], ["P", "4h", "1/3", "2/3", 0.3208]]}}, "notes_on_the_results": {"notes": ["With a gap as narrow as this crystal's, r²SCAN+rVV10 can put the wrong valley lowest, as it does in Ge.", "Through its 2 As and 4 P, Ba shares edges with 6 Ba and 6 Ca, and corners with 6 Ca. Through its 2 As and 4 P, Ca shares edges with 6 Ba and 6 Ca, and corners with 6 Ba.", "No moments survive from a start with parallel spins.", "The band gap is indirect, from Γ to A. The least direct gap lies at A.", "In r²SCAN+rVV10, a gap as narrow as this crystal's is often half the real one, or less."], "on_the_method": {"known_error": "On compounds with a large volume per atom in our tests, it missed measured formation enthalpies by 0.06 eV per atom and volumes by 1.7% on average. Its competing phases and elements may have used any of our builds. Put on one zero, their energies agreed within 0.13 meV per atom in nine of ten, but about one magnetic run in fifty ended in another state."}}, "run_times": {"relaxation_and_ground_state": ["The learned potential PET-MAD, first guess at the structure, which DFT may not use (12 atoms): 15 s on 4 vCPUs (AMD EPYC).", "r²SCAN+rVV10 single point, 2 runs (12 atoms): 17 s (36 k-points, spin-polarised) and 17 s (150 k-points) on 4 vCPUs (AMD EPYC).", "r²SCAN+rVV10 relaxation (12 atoms, 80 k-points, 5 steps): 8 s on 16 vCPUs (AMD EPYC).", "r²SCAN+rVV10 single point with band energies (12 atoms, 80 k-points, bands at 64 k-points): 12 s on 16 vCPUs (AMD EPYC).", "r²SCAN+rVV10 single point with band energies, 2 runs (12 atoms, 80 k-points): 17 s (bands at 21 k-points) and 22 s (bands at 24 k-points) on 4 vCPUs (AMD EPYC).", "Together these used 11 vCPU-minutes."]}}